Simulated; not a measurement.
{"formula": "BiVO4", "space_group": "Pbcn", "property": "point defect", "of": {"defect": "interstitial O"}, "method": {"name": "r²SCAN supercell at one k-point, searched from several starting structures in PBEsol, corrected for its size, and set against HSE06's band edges", "program": "VASP 6.6.1, with our DFT code for the band edges and the permittivity, and pydefect 0.10.1 for the correction", "known_error": "This sort of defect wasn't checked systematically, but donors' levels deeper than 0.1 eV were 0.4 eV from measured ones on average, and anion vacancies' 0.6 eV; formation energies were 0.5 eV off for Schottky and Frenkel pairs, nearly all in halides, and a like calculation of neutral oxygen vacancies was 0.8 eV off."}, "notes": ["The remaining notes are on the crystal's structure and ground state.", "A real form can lie above another if it is made at high pressure or temperature. DFT can also misrank two forms, as r²SCAN puts rutile above anatase, and hcp Co above bcc.", "With spin–orbit coupling a gap in r²SCAN is usually too narrow, so it needn't be nearer the real one than the gap without."], "caution": "Some of these results are doubtful; see the notes after them.", "values": {"host_band_gap_eV": 3.73, "stable_charges": [2, 1, 0, -2], "transition_levels": [{"charges": "+2/+1", "above_valence_band_eV": 1.12, "below_conduction_band_eV": 2.61}, {"charges": "+1/0", "above_valence_band_eV": 1.29, "below_conduction_band_eV": 2.44}, {"charges": "0/-2", "above_valence_band_eV": 1.8, "below_conduction_band_eV": 1.93}], "formation_energy_with_fermi_level_at_valence_band_top_eV": {"+2": 0.08, "+1": 1.2, "0": 2.49, "-2": 6.09}, "formation_energy_with_fermi_level_in_mid_gap_eV": 2.36, "growth_for_these_energies": {"favours_the_defect": "most", "chemical_potentials_from_elements_at_0_K_eV": {"O": -1.1}, "in_equilibrium_with": ["O₂ gas at 1000 K and 1 bar"]}, "opposite_growth": {"chemical_potentials_from_elements_at_0_K_eV": {"O": -2.35}, "in_equilibrium_with": ["elemental Bi", "solid V₅O₉"], "adds_to_formation_energy_eV": 1.25}, "unpaired_electrons": {"+2": 2, "+1": 1, "0": 0, "-2": 0}, "capture_of_a_carrier": {"charge_before": 1, "captures": "electron", "zero_phonon_line_eV": 2.44, "relaxation_energy_eV": 1.39, "mean_phonon_energy_meV": null, "huang_rhys_factor": null, "classical_barrier_to_nonradiative_capture_eV": null, "emission_peak_if_radiative_eV": 1.04, "emission_width_at_300_K_eV": 0.75}}, "structure": {"cell": {"a": 5.023, "b": 11.979, "c": 5.307}, "sites": [["Bi", "4c", 0, 0.1148, 0.25], ["V", "4c", 0, 0.3935, 0.25], ["O", "8d", 0.1467, 0.3076, 0.0436], ["O", "8d", 0.2442, 0.0343, 0.9154]], "relaxed_in": "r²SCAN", "starting_structure": "a measured one from the Crystallography Open Database"}, "ground_state": {"method": "r²SCAN", "program": "our DFT code", "energy_above_hull_meV_per_atom": 8, "magnetic_order": "none"}, "notes_on_the_results": {"notes": ["Charges from +2 to −2 were calculated, in a supercell of 96 atoms whose images lie 10.6 Å apart. There, at one mean-value k-point, away from Γ, VASP relaxed 18 defect structures with PBEsol, and then, with r²SCAN, the best at each charge that the defect held. A relaxation stops, often at its first step in the second functional, once it is predicted to gain under 4 meV more in the first or 8 meV in the second, and that gain is counted. One that runs out of steps may have up to 50 meV left. The size correction (after Kumagai and Oba) uses a static permittivity taken as 34 to 189 by axis. In our DFT code's perturbation theory with r²SCAN a polar vibration is too near zero in frequency to fix the permittivity, and that vibration is taken as real and very soft.", "Aligned by the mean electrostatic potential, HSE06's valence-band top lies 0.52 eV below r²SCAN's, and its conduction-band bottom 0.46 eV above r²SCAN's, whose gap is 2.76 eV with the supercell's settings. These values leave out spin–orbit coupling, which narrows the ground state's gap by 0.16 eV. Unless it is said below, a deep level stays put while those edges move, so its depth changes by that edge's shift.", "The level (0/−2) takes more than one electron at once (negative U), and there the charge −1 lies 0.57 eV higher with its hole self-trapped (and its self-interaction taken out).", "At a charge of −2, it has 2 V at 2.05 to 2.10 Å, 2 Bi at 2.27 to 2.34 Å and 4 O at 2.35 to 2.46 Å. At a charge of 0, it has 1 O at 1.49 Å. At a charge of +1, with one unpaired electron and 85% of the atoms' spin on two O, it has 1 O at 1.33 Å. At a charge of +2, with two unpaired electrons and 85% of the atoms' spin on two O, it has 1 O at 1.23 Å, and one V atom has moved 0.8 Å away from it.", "From its element at 0 K, whatever else that would form, it costs 1.10 eV less.", "At a charge of +1 the defect can capture an electron from the conduction-band bottom, which frees 2.44 eV. The atoms then rearrange, by 12.7 amu^½ Å in mass-weighted distance, and give 1.39 eV to phonons, so the emission peaks at 1.04 eV. Of that relaxation, 0.28 eV is the correction for the cell's size, mostly for the ions' polarisation beyond it. The motion and its forces are only those within the cell. An atom moves by 1.5 Å or more, so that distance is too long if a like site lies nearer. By the forces that set off that motion, the phonons' mean energy is 59 meV, and so the Huang–Rhys factor is 24. That makes the band 0.68 eV wide at half its height in the cold, and 0.75 eV at 300 K. The two states' parabolas cross 0.19 eV up, which is the classical barrier to capture without light. Any error in HSE06's gap passes into these energies. One pair of parabolas doesn't describe so long a move, so the phonons' energy, the Huang–Rhys factor and the barrier can't be trusted. The electron is taken from its band's edge, though by this method it first traps itself in this crystal, by 0.60 eV, which would lower the zero-phonon line by as much. In our tests in GaN, this method's emission peaks were 0.15 to 0.9 eV too low.", "With the Fermi level at the valence-band top, the formation energy is 4.86 eV at a charge of −1. By these runs that charge is never stable.", "O₂ is taken as no richer than at 1000 K and 1 bar, and all else is at 0 K. With the Fermi level less than 0.69 eV below the conduction-band bottom its energy is below zero, so it would form until it had pushed the Fermi level back.", "The charge +1 is stable by only 0.09 eV, which is within this method's error, so it may not be stable at all. Each charge's spin was chosen at a k-point that splits degenerate levels, and in PBEsol unless another came close there, so a higher one may be the true one. Only its likeliest places were calculated, so a lower one may have been missed. Only the nearest neighbours are listed, so longer bonds may be left out. In such a compound of Bi and V, HSE06's gap may be too wide as well as too narrow, and the levels' depths err with it. The edges' error also passes into the formation energies of charged states, and of those with a shallow or localised carrier.", "The remaining notes are on the crystal's structure and ground state.", "The crystal lies 8 meV per atom above another structure of this formula, one from the Materials Project in space group I4_1/a.", "Without spin–orbit coupling, a wide gap in r²SCAN of an oxide of Bi is typically within about 10% of the measured edge of absorption."]}, "run_times": {"this_property": ["Our DFT code, r²SCAN single point (24 atoms, 32 k-points): 13 s on 4 vCPUs (Intel Xeon 6975P-C).", "Our DFT code, HSE06 single point with band energies (24 atoms, 36 k-points, bands at 6 k-points): 3.5 min on 16 vCPUs (AMD EPYC).", "Our DFT code, r²SCAN single point with band energies (24 atoms, 64 k-points, bands at 4 k-points): 14 s on 4 vCPUs (AMD EPYC 9R45).", "Our DFT code, r²SCAN DFPT Γ-point phonons, permittivity and Born charges with their ground state (24 atoms, 48 k-points, further k-points of its own for the field's response): 6.5 min on 16 vCPUs (Intel Xeon).", "Our DFT code, r²SCAN DFPT Γ-point phonons with their ground state (24 atoms, 192 k-points): 4.4 min on 16 vCPUs (Intel Xeon).", "pydefect, finite-size charge corrections, 27 runs: 2 to 12 s each on 4 vCPUs, summing to 87 s.", "Its runs, timed or not, include those on the perfect crystal, and any on an element, but not those behind its hull of competing phases."]}}